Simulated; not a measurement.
{"formula": "NaBaAsO4", "space_group": "P3m1", "property": "refractive index and optical absorption", "method": {"name": "r²SCAN by independent particles, moved to HSE06's gap, without excitons, local fields, phonons or spin–orbit coupling", "program": "dft", "known_error": "In our tests on 54 crystals with direct gaps over 1.2 eV, it missed the refractive index measured below the gap by 3% on average, while Abbe numbers were about a quarter too high, and absorption near the edge was often only half the measured."}, "notes": ["The remaining notes are on the crystal's structure and ground state.", "The gap in r²SCAN is typically 20 to 30% too narrow, by our tests."], "structure": {"cell": {"a": 5.759, "c": 7.418}, "sites": [["Na", "1a", 0, 0, 0], ["Na", "1b", "1/3", "2/3", 0.1805], ["Ba", "1a", 0, 0, 0.4844], ["Ba", "1c", "2/3", "1/3", 0.851], ["As", "1b", "1/3", "2/3", 0.704], ["As", "1c", "2/3", "1/3", 0.2831], ["O", "1b", "1/3", "2/3", 0.4786], ["O", "1c", "2/3", "1/3", 0.5095], ["O", "3d", 0.1749, 0.8251, 0.788], ["O", "3d", 0.8235, 0.1765, 0.1962]], "relaxed_in": "r²SCAN", "starting_structure": "a calculated one, made by putting other elements into a structure from the Materials Project or the Crystallography Open Database and relaxing it with the learned potential PET-OMat"}, "values": {"refractive_index_at_long_wavelengths": 1.71, "electronic_permittivity": 2.93, "refractive_index_at_589_nm": 1.73, "refractive_index_at_589_nm_by_polarisation": {"across c": 1.72, "along c": 1.76}, "birefringence_at_long_wavelengths": 0.036, "birefringence_at_589_nm": 0.037, "abbe_number": 53, "onset_of_direct_absorption_at_1_per_μm_eV": 6.17, "onset_above_band_gap_eV": 0.58, "onset_of_direct_absorption_at_10_per_μm_eV": 6.82, "direct_absorption_at_589_nm_per_μm": 0, "efficiency_of_an_ideal_solar_cell_0.5_μm_thick_by_direct_absorption_percent": 0.0}, "ground_state": {"method": "r²SCAN", "program": "dft", "energy_above_hull_meV_per_atom": 17, "magnetic_order": "none"}, "notes_on_the_results": {"notes": ["Every transition is moved up by 1.08 eV, which makes the least direct gap 5.59 eV, as in HSE06. That is also its band gap.", "The transition across r²SCAN's least direct gap, at Γ, is forbidden or nearly so: its Kane energy 2|p|²/m is under 0.01 eV. The first transition at that point whose mean Kane energy is 1 eV or more lies 0.66 eV higher.", "Direct absorption that is under 1 per μm, but can still matter in a thick piece, begins at the least direct gap of 5.59 eV.", "Some polarisation reaches 1 per μm at 6.08 eV, and at 6.49 eV all of them do, a spread of 0.41 eV. By axis, it is first reached at 6.08 eV across c and 6.49 eV along c.", "Up to 13 eV, the mean ε₂, smoothed by 0.1 eV, has a peak of 5.2 at 8.8 eV.", "The onsets share the error of HSE06's gap. In our tests on crystals other than halides to which it gave 4 to 6 eV, HSE06 missed 14 measured band gaps by 0.4 eV on average, nearly always too narrow, and 28 edges of absorption by as much, either way."]}, "run_times": {"this_property": ["HSE06 single point with band energies (14 atoms, 36 k-points, bands at 2 k-points): 17 s on 16 vCPUs (AMD EPYC).", "r²SCAN single point with independent-particle optics (14 atoms, 100 k-points, 113 bands, k·p interpolation between the k-points): 50 s on 4 vCPUs (Intel Xeon).", "r²SCAN single point with independent-particle optics (14 atoms, 100 k-points, 1 k-point for the optics, 38 empty bands): 25 s on 4 vCPUs (Intel Xeon).", "Together these used 9.5 vCPU-minutes."]}}